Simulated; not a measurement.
{"material": "amorphous SiO₂/largely crystalline HfO₂ with an oxide layer of Ce, at 3.6×10¹⁴ cations/cm²", "family": "thinner and thicker dipole layers between amorphous silica and largely crystalline hafnia", "design": {"dopant": "Ce", "codopant": null, "share": 50, "cations": 4}, "added_cations_1e14_per_cm2": {"Ce": 3.63}, "method": "Learned potentials made this structure. NEP89 quenched the two films, and PET-MAD relaxed them, and then, with every mass set to 25 u, melted the middle of the stack at 5000 K, held it at 3200 K for 4.5 ps, cooled it to 1400 K in 9 ps and then to 100 K, and relaxed it. r²SCAN at 500 eV (PAW, Γ point, dipole correction) then relaxed it for up to 12 steps, towards 0.12 eV/Å. Atoms tagged 0 stayed where the potentials put them, and those tagged 2 moved as one body. The undoped stacks' and crystalline oxides' values were calculated beforehand in the DFT code, with the same PAW files. A threshold shift is the vacuum step of a blank, which is the same stack with a layer of HfO₂, less this stack's. The blank's layer has as many cations as this one. What HSE06 adds to the blank is taken from a blank with eight. No cell was tested for whether bonds still join the silica to the hafnia.", "check_against_measurements": "At this dose the method failed its check. With La, Al and Y, mean shifts from the blank were 0.165 V off, where predicting no shift gives 0.166, though the three came out in the measured order. From the stack with no layer, which wasn't the check's zero, they were 0.05 V off. The measured values were interpolated or scaled from other doses, and the other elements and quantities are unchecked at this one. No measured shift was compared for Ce.", "limits": "There is no silicon channel, gate metal or fixed charge, and the layer was put at the interface by hand. The potentials have no explicit long-range electrostatics. PET-MAD's energies favour large dipoles more than r²SCAN's do, so it probably exaggerates differences between layers. The slab's free faces can set its gap. The melt's height is fixed by an assumed volume for each oxide, which the added thickness mostly repeats.", "note": "This is one small glass. Its step scatters from glass to glass by 0.6 to 1.2 V, depending on the layer, so only the mean of many is a prediction. A state's shares are as the DFT code divides it among the atoms, and another division would give other shares.", "zero_of_the_shifts": "The blank only adds HfO₂ to HfO₂, which should shift nothing, yet its vacuum step lies 0.21 ± 0.05 V from that of the stack with no layer, for an unknown cause. So the zero of these shifts is unsure by about that much, and those from the blank were mostly more negative than the measured ones.", "threshold_shift_of_all_cells_V": {"mean": -0.343, "standard_error": 0.061, "cells": 125, "mean_from_the_stack_with_no_layer": -0.133}, "r2SCAN": {"vacuum_step_hafnia_less_silica_eV": -0.852, "slab_gap_eV": 1.46, "highest_filled_state_shares": {"O": 0.95, "Si": 0.0, "Hf": 0.05, "Ce": 0.01}, "lowest_empty_state_shares": {"O": 0.02, "Si": 0.0, "Hf": 0.0, "Ce": 0.97}, "threshold_shift_V": -0.786, "largest_force_left_eV_per_angstrom": 0.102, "dopants": {"Ce": {"effective_coordination_number": 4.47, "oxygen_bond_angstrom": 2.19, "share_of_its_oxygens_on_Si": 0.29, "share_of_its_oxygens_on_Hf": 0.71}}, "Si_O_Si_bridges": 42, "oxygens_on_one_Si": 12, "O_O_bonds": 0}, "HSE06_on_that_structure": {"vacuum_step_hafnia_less_silica_eV": -0.885, "slab_gap_eV": 2.959}, "structure_from_the_learned_potentials": {"cell_angstrom": [10.5, 10.5, 28.0], "elements": "O O Si O Si O Si O O O O Si O Si O O Si O O O O O O Si O O O O Si O O O Si Si Si O O Si O O Si O Si O O Si Si O O Si O Si Si O Si Si O O O O O O O O O O O Si O O Si Si O O Hf Hf O O O Hf Hf O O O O Hf Hf O Hf O Hf Hf O O O O O O O Hf Hf O O O O O O O O O Hf Hf O O O Hf Hf O O Hf O Hf O O O O Hf O Hf Hf O Hf Hf O O O O O Hf O Hf O O O O O O Ce Ce Ce O O O Ce O O", "tags": "000011001110110101010000001100001000010110110011101011110100011001001010111221221112122122212111212211112111122112121222212221112221122212121221111111111111", "positions_angstrom": [[2.664, 7.051, 7.425], [5.564, 3.476, 7.897], [6.219, 0.589, 6.927], [2.446, 10.055, 8.837], [2.508, 3.288, 11.085], [7.991, 9.723, 9.856], [6.163, 3.412, 6.396], [1.375, 8.033, 5.392], [8.752, 1.371, 10.412], [6.737, 6.65, 9.964], [5.286, 7.732, 14.674], [8.824, 4.387, 7.214], [5.504, 8.863, 10.916], [3.475, 1.312, 13.149], [7.292, 1.156, 8.039], [7.686, 8.065, 13.496], [5.41, 6.345, 5.903], [4.169, 6.894, 9.88], [6.736, 7.254, 5.593], [0.218, 10.085, 10.007], [0.376, 8.959, 7.644], [8.032, 5.595, 7.894], [9.531, 3.603, 8.454], [0.558, 3.048, 8.476], [3.46, 4.846, 8.475], [6.916, 9.828, 6.192], [2.472, 2.012, 12.069], [2.171, 10.361, 18.585], [0.179, 8.973, 6.046], [4.008, 6.889, 5.209], [3.392, 2.081, 8.497], [5.607, 4.732, 5.579], [9.3, 10.299, 10.667], [7.649, 8.38, 6.384], [3.836, 6.4, 8.352], [9.908, 4.815, 6.074], [5.872, 1.86, 5.93], [8.155, 9.598, 13.253], [5.21, 6.528, 7.501], [1.537, 7.803, 9.747], [0.687, 10.363, 17.905], [7.77, 8.082, 7.995], [5.505, 7.258, 10.789], [9.322, 6.803, 9.827], [9.162, 8.438, 5.747], [3.307, 0.58, 7.874], [7.979, 6.817, 8.962], [4.906, 8.669, 17.185], [2.731, 0.418, 14.278], [0.934, 4.253, 5.968], [6.025, 0.906, 10.392], [4.21, 3.451, 8.76], [7.437, 0.758, 9.602], [4.295, 0.16, 12.313], [1.132, 9.174, 9.049], [5.674, 10.32, 11.576], [0.987, 2.714, 5.347], [4.006, 3.437, 10.411], [1.383, 4.032, 7.498], [1.86, 5.415, 5.335], [4.829, 0.07, 7.623], [1.254, 3.2, 9.949], [9.333, 9.673, 12.132], [2.594, 0.757, 6.419], [7.766, 3.491, 6.415], [8.316, 0.84, 17.088], [0.278, 0.039, 5.539], [2.464, 6.873, 5.805], [5.67, 6.67, 12.31], [0.528, 1.597, 7.728], [6.428, 7.042, 13.737], [1.073, 1.298, 6.198], [7.468, 4.733, 17.208], [0.607, 1.026, 16.742], [8.777, 8.603, 18.626], [2.388, 8.674, 22.371], [0.918, 8.677, 20.977], [10.117, 6.94, 19.106], [8.888, 8.685, 20.77], [2.39, 1.672, 22.37], [1.603, 3.099, 16.629], [0.016, 8.917, 17.393], [9.665, 5.991, 16.696], [1.242, 10.425, 22.791], [2.34, 3.125, 18.648], [2.389, 5.17, 22.368], [10.306, 3.423, 21.255], [2.057, 3.735, 14.841], [7.643, 5.176, 22.355], [3.687, 6.923, 22.74], [5.052, 6.924, 21.265], [8.059, 1.69, 18.868], [3.686, 10.423, 22.746], [3.574, 2.111, 16.673], [1.667, 5.028, 17.303], [0.709, 6.783, 12.418], [8.889, 1.674, 20.773], [4.763, 10.393, 19.064], [0.921, 5.173, 20.972], [5.05, 10.424, 21.267], [8.907, 5.318, 18.555], [4.545, 5.157, 17.007], [2.293, 6.978, 18.663], [7.494, 10.237, 19.17], [3.635, 8.678, 20.785], [7.012, 5.813, 14.65], [7.758, 2.793, 15.081], [4.791, 3.548, 19.23], [7.592, 6.841, 18.826], [6.164, 8.676, 20.971], [5.053, 3.423, 21.264], [9.268, 1.471, 15.58], [9.322, 3.34, 18.995], [6.166, 1.672, 20.978], [6.142, 1.809, 17.913], [10.308, 6.925, 21.253], [3.449, 8.631, 18.614], [8.939, 6.928, 22.723], [6.496, 10.422, 22.789], [7.641, 8.676, 22.356], [8.892, 5.176, 20.77], [1.261, 5.259, 13.818], [1.242, 3.424, 22.791], [8.938, 10.427, 22.733], [3.638, 1.671, 20.784], [1.552, 6.716, 15.094], [1.025, 6.98, 16.986], [10.06, 0.098, 19.103], [7.644, 1.673, 22.36], [10.304, 10.427, 21.258], [3.686, 3.42, 22.74], [6.27, 10.181, 17.466], [8.647, 4.688, 15.366], [6.166, 5.176, 20.97], [6.497, 3.428, 22.786], [1.245, 6.922, 22.786], [4.77, 6.875, 19.098], [8.937, 3.426, 22.726], [3.328, 5.103, 18.624], [3.638, 5.17, 20.784], [3.925, 1.844, 18.671], [0.92, 1.676, 20.976], [6.498, 6.926, 22.784], [7.513, 8.634, 17.046], [9.868, 4.829, 13.836], [2.076, 4.612, 11.918], [5.498, 0.323, 15.681], [0.666, 6.136, 10.636], [3.784, 9.251, 15.167], [5.484, 2.56, 15.661], [6.848, 10.382, 12.682], [10.104, 3.278, 16.085], [2.484, 8.602, 16.679], [6.097, 6.597, 17.163], [8.795, 10.405, 14.478], [4.537, 2.366, 13.793]]}, "structure_after_r2SCAN": {"cell_angstrom": [10.5, 10.5, 28.0], "elements": "O O Si O Si O Si O O O O Si O Si O O Si O O O O O O Si O O O O Si O O O Si Si Si O O Si O O Si O Si O O Si Si O O Si O Si Si O Si Si O O O O O O O O O O O Si O O Si Si O O Hf Hf O O O Hf Hf O O O O Hf Hf O Hf O Hf Hf O O O O O O O Hf Hf O O O O O O O O O Hf Hf O O O Hf Hf O O Hf O Hf O O O O Hf O Hf Hf O Hf Hf O O O O O Hf O Hf O O O O O O Ce Ce Ce O O O Ce O O", "tags": "000011001110110101010000001100001000010110110011101011110100011001001010111221221112122122212111212211112111122112121222212221112221122212121221111111111111", "positions_angstrom": [[2.664, 7.051, 7.425], [5.564, 3.476, 7.897], [6.219, 0.589, 6.927], [2.446, 10.055, 8.837], [2.452, 3.287, 11.094], [7.966, 9.716, 9.827], [6.163, 3.412, 6.396], [1.375, 8.033, 5.392], [8.736, 1.34, 10.445], [6.726, 6.658, 9.974], [4.931, 7.701, 14.614], [8.824, 4.387, 7.214], [5.486, 8.879, 10.86], [3.275, 1.195, 13.05], [7.292, 1.156, 8.039], [7.401, 8.086, 13.499], [5.41, 6.345, 5.903], [4.137, 6.911, 9.862], [6.736, 7.254, 5.593], [0.195, 10.04, 10.053], [0.376, 8.959, 7.644], [8.032, 5.595, 7.894], [9.531, 3.603, 8.454], [0.558, 3.048, 8.476], [3.46, 4.846, 8.475], [6.916, 9.828, 6.192], [2.316, 1.95, 11.975], [1.613, 10.281, 18.633], [0.179, 8.973, 6.046], [4.008, 6.889, 5.209], [3.392, 2.081, 8.497], [5.607, 4.732, 5.579], [9.258, 10.255, 10.686], [7.649, 8.38, 6.384], [3.836, 6.4, 8.352], [9.908, 4.815, 6.074], [5.872, 1.86, 5.93], [7.974, 9.575, 13.227], [5.21, 6.528, 7.501], [1.541, 7.802, 9.745], [0.146, 10.279, 17.924], [7.77, 8.082, 7.995], [5.466, 7.277, 10.756], [9.322, 6.824, 9.806], [9.162, 8.438, 5.747], [3.307, 0.58, 7.874], [7.967, 6.817, 8.962], [4.369, 8.541, 17.158], [2.468, 0.225, 14.066], [0.934, 4.253, 5.968], [5.991, 0.922, 10.327], [4.21, 3.451, 8.76], [7.431, 0.758, 9.598], [4.178, 0.172, 12.161], [1.124, 9.178, 9.058], [5.59, 10.35, 11.502], [0.987, 2.714, 5.347], [3.954, 3.448, 10.421], [1.383, 4.032, 7.498], [1.86, 5.415, 5.335], [4.829, 0.07, 7.623], [1.227, 3.225, 9.939], [9.193, 9.59, 12.14], [2.594, 0.757, 6.419], [7.766, 3.491, 6.415], [7.728, 0.797, 17.058], [0.278, 0.039, 5.539], [2.464, 6.873, 5.805], [5.494, 6.666, 12.265], [0.528, 1.597, 7.728], [6.14, 7.065, 13.726], [1.073, 1.298, 6.198], [6.987, 4.665, 17.135], [0.079, 0.947, 16.768], [8.244, 8.512, 18.633], [1.795, 8.573, 22.373], [0.324, 8.576, 20.979], [9.56, 6.842, 19.114], [8.295, 8.584, 20.772], [1.796, 1.571, 22.372], [1.136, 3.03, 16.607], [-0.506, 8.822, 17.415], [9.194, 5.92, 16.694], [0.649, 10.324, 22.793], [1.784, 3.021, 18.625], [1.796, 5.069, 22.37], [9.712, 3.322, 21.257], [1.685, 3.68, 14.85], [7.049, 5.075, 22.357], [3.094, 6.822, 22.742], [4.458, 6.824, 21.267], [7.479, 1.587, 18.882], [3.092, 10.322, 22.748], [3.07, 2.001, 16.672], [1.166, 4.951, 17.296], [0.696, 6.768, 12.396], [8.295, 1.574, 20.775], [4.206, 10.278, 19.052], [0.327, 5.072, 20.974], [4.456, 10.323, 21.269], [8.374, 5.224, 18.542], [4.034, 5.058, 17.007], [1.746, 6.91, 18.644], [6.938, 10.136, 19.157], [3.041, 8.577, 20.787], [6.692, 5.817, 14.611], [7.305, 2.769, 15.048], [4.219, 3.447, 19.225], [7.045, 6.742, 18.805], [5.571, 8.575, 20.973], [4.46, 3.323, 21.266], [8.774, 1.431, 15.612], [8.733, 3.239, 18.974], [5.573, 1.572, 20.98], [5.567, 1.707, 17.935], [9.714, 6.824, 21.255], [2.919, 8.554, 18.62], [8.346, 6.827, 22.725], [5.903, 10.322, 22.791], [7.048, 8.575, 22.358], [8.299, 5.076, 20.772], [1.009, 5.245, 13.829], [0.648, 3.324, 22.793], [8.344, 10.326, 22.735], [3.045, 1.57, 20.786], [1.301, 6.675, 15.149], [0.534, 6.909, 16.98], [9.486, 0.005, 19.093], [7.05, 1.572, 22.363], [9.71, 10.326, 21.26], [3.093, 3.319, 22.742], [5.729, 10.063, 17.457], [8.266, 4.651, 15.309], [5.573, 5.075, 20.972], [5.904, 3.327, 22.788], [0.651, 6.821, 22.788], [4.211, 6.774, 19.09], [8.344, 3.325, 22.728], [2.81, 5.021, 18.622], [3.045, 5.07, 20.786], [3.354, 1.734, 18.676], [0.327, 1.575, 20.978], [5.905, 6.826, 22.786], [7.0, 8.55, 17.041], [9.598, 4.895, 13.869], [1.976, 4.568, 11.967], [4.983, 0.228, 15.687], [0.66, 6.117, 10.598], [3.269, 9.062, 15.15], [5.04, 2.468, 15.73], [6.737, 10.444, 12.631], [9.668, 3.216, 16.029], [1.944, 8.626, 16.701], [5.599, 6.496, 17.144], [8.588, 10.344, 14.482], [4.223, 2.274, 13.81]]}, "run_times": ["melt and quench of 2 cells with the learned potential PET-MAD, 64 runs (156 atoms): 2,606 to 5,207 s each on 4 vCPUs (AMD EPYC, Intel Xeon).", "r²SCAN relaxation, 128 runs (156 atoms): 310 to 4,120 s each on 16 vCPUs (AMD EPYC, Intel Xeon).", "HSE06 single point, 4 runs (156 atoms): 414 to 1,351 s each on 16 vCPUs (AMD EPYC)."]}